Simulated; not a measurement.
{"formula": "HfNbAs", "space_group": "Pnma", "property": "orbital make-up of the electronic states", "method": {"name": "r²SCAN, with Löwdin's projections of the states", "program": "our DFT code", "known_error": "In our tests on 61 crystals, our DFT code and VASP agreed within 0.05 eV on a centre and 1 point on a share nine times in ten, but another choice of orbitals often changes a share by 10 to 60% of itself, and typically moves a centre by 0.1 eV, or by 0.3 for an early metal's d and 0.7 for a metal's p."}, "notes": ["Our DFT code projects the states on free atoms' orbitals, made orthogonal by Löwdin's method, and our own script averages over energy, so counts and shares are approximate.", "A shell's centre is the mean energy of the middle 80% of its filled states, over all its element's atoms, and its marks are the means around their 10% and 90% points. Its count includes its share of the bonds, so a formally empty shell has one too.", "Energies are from the Fermi level, and states are counted down to −17 eV. A shell may have gaps between its marks, so its centre is a mean and needn't be a level. Weight in a distant band can pull a mark far out, and the centre too.", "Densities of states are of both spins, and are converged to about 5%, except beside narrow peaks and in dips. Those at the Fermi level are averaged over about 0.1 eV, so beside a steep edge they take in its tail.", "The rest of the states lies in shells that aren't named, such as most elements' outer s, or in no orbital, as between the atoms. Most metals' empty p shells aren't projected on, so their neighbours' counts and shares take in part of that weight.", "These states are calculated without spin–orbit coupling, which would split Hf 5d."], "structure": {"cell": {"a": 7.017, "b": 3.595, "c": 8.523}, "sites": [["Hf", "4c", 0.0411, 0.25, 0.1654], ["Nb", "4c", 0.1371, 0.25, 0.5601], ["As", "4c", 0.2561, 0.25, 0.8561]], "relaxed_in": "r²SCAN", "starting_structure": "a calculated one, made by putting other elements into a structure from the Materials Project or the Crystallography Open Database and relaxing it with the learned potential PET-OMat"}, "values": {"filled_shells": {"Hf 5d": {"electrons_per_atom": 3.1, "centre_eV": -2.78, "lower_mark_eV": -7.5, "upper_mark_eV": -0.8}, "Nb 4d": {"electrons_per_atom": 4.4, "centre_eV": -2.62, "lower_mark_eV": -6.3, "upper_mark_eV": -1.0}, "As 4s": {"electrons_per_atom": 1.4, "centre_eV": -12.67, "lower_mark_eV": -13.3, "upper_mark_eV": -10.4}, "As 4p": {"electrons_per_atom": 3.6, "centre_eV": -4.91, "lower_mark_eV": -6.5, "upper_mark_eV": -2.8}}, "states_at_the_fermi_level_per_eV_per_atom": 0.47, "mean_states_per_eV_per_atom_in_ranges_from_the_fermi_level": {"−1.5 to 0 eV": 0.38, "−0.3 to 0 eV": 0.37, "0 to 0.3 eV": 0.45, "0 to 1.5 eV": 0.62}, "shares_at_the_fermi_level_percent": {"Nb 4d": 44, "Hf 5d": 42, "As 4p": 6, "As 4s": 1, "the rest": 6}, "states_at_the_fermi_level_per_eV_per_atom_of_its_element": {"Hf 5d": 0.6, "Nb 4d": 0.63, "As 4s": 0.016, "As 4p": 0.087}}, "ground_state": {"method": "r²SCAN", "program": "our DFT code", "energy_above_hull_meV_per_atom": 0, "magnetic_order": "none"}, "notes_on_the_results": {"notes": ["Within 1.5 eV of the Fermi level the density of states, per eV and atom and averaged over about 0.1 eV, is highest (0.95) at the lower end of that range. Within 1.5 eV of the Fermi level it is lowest (0.21) at −0.55 eV."]}, "run_times": {"this_property": ["Our DFT code, r²SCAN single point with density of states (12 atoms, 200 k-points, 1,440-point k-mesh for the density of states): 51 s on 16 vCPUs (AMD EPYC)."]}}